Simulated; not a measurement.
{"formula": "Ti2CoB2", "space_group": "Cmmm", "property": "electric field gradients and quadrupole couplings", "method": {"name": "r²SCAN", "program": "dft", "known_error": "In our tests on 74 crystals, none a known magnet or with a U, 83 quadrupole couplings lay typically 10% from the measured ones, but small ones can be far off, and in four salts with nearly degenerate d orbitals Fe's Mössbauer splittings were mostly 1.6 to 3 times too large."}, "notes": ["The gradients are for atoms at rest. Vzz is the tensor's principal value of largest size. A coupling is the size of eQVzz/h, for the isotope's tabulated quadrupole moment Q (Stone, IAEA, INDC(NDS)-0833, 2021).", "The gradients are those of the magnetic state, whose order, uneven filling of the orbitals or slight distortion can give a site a gradient or an asymmetry that the structure's symmetry forbids. Where it makes a site's atoms differ, the largest is given. An NQR line leaves out the hyperfine field of that order, which would split it.", "The remaining notes are on the crystal's structure and ground state.", "r²SCAN puts the magnetic metals Cr, Fe and Co too low in energy beside many of their compounds, so one that has been made can seem unstable, most of all where that element is among its competing phases.", "r²SCAN can give a metal moments that are too large, or that the real one lacks, and can choose the wrong order."], "caution": "Some of these results are doubtful; see the notes after them.", "values": {"sites": {"Ti": {"Vzz_1e21_V_per_m2": -1.23, "asymmetry": 0.05, "isotope": "49Ti", "quadrupole_coupling_size_MHz": 7.35, "highest_NQR_line_MHz": 1.57}, "Co": {"Vzz_1e21_V_per_m2": -3.59, "asymmetry": 0.03, "isotope": "59Co", "quadrupole_coupling_size_MHz": 36.5, "highest_NQR_line_MHz": 7.82}, "B": {"Vzz_1e21_V_per_m2": -0.13, "asymmetry": 0.92, "Vzz_axis": "along a", "isotope": "11B", "quadrupole_coupling_size_MHz": 0.127, "highest_NQR_line_MHz": 0.072}}}, "structure": {"cell": {"a": 3.009, "b": 10.887, "c": 3.195}, "sites": [["Ti", "4i", 0, 0.1355, 0], ["Co", "2c", 0.5, 0, 0.5], ["B", "4j", 0, 0.2926, 0.5]], "relaxed_in": "r²SCAN", "starting_structure": "a calculated one from the Open Quantum Materials Database"}, "ground_state": {"method": "r²SCAN", "program": "dft", "energy_above_hull_meV_per_atom": 25, "magnetic_order": "ferromagnetic"}, "notes_on_the_results": {"notes": ["By Löwdin's projections, B's p orbital along the axis of Vzz holds 0.87 electrons, and the two across it 0.97 each on average. These counts move charge from anions to cations, so they compare only between sites with like neighbours, and to about 0.03 electron. In our tests an imbalance of under 0.2 electron followed the gradient poorly.", "At Ti and Co, a coarser mesh of k-points may change the gradient by up to a quarter, or by 0.04 × 10²¹ V/m² where it is small.", "Where the asymmetry is near 1, Vzz's sign and axis say little."]}, "run_times": {"this_property": ["r²SCAN single point with electric field gradients, 2 runs (5 atoms, spin-polarised): 29 s (3,528 k-points) and 61 s (7,776 k-points) on 16 vCPUs (AMD EPYC).", "r²SCAN single point (5 atoms, 1,728 k-points, spin-polarised): 54 s on 4 vCPUs (AMD EPYC).", "Together these used 28 vCPU-minutes."]}}